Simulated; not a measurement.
{"formula": "In(SeH)Se", "space_group": "Cc", "property": "Bader charges", "method": {"name": "r²SCAN+rVV10, with Bader's analysis of the density", "program": "our DFT code", "known_error": "In our tests on over 100 crystals, our DFT code's and VASP's mean charges of an element differed by 0.01 e in the median, and by about 0.3 e at most, in perchlorates, where our DFT code's match a calculation with all the electrons."}, "notes": ["Sites are numbered by element in the order of the structure's list, and are given only where an element's atoms differ by 0.05 e or more.", "A Bader charge is not an oxidation state: in a salt it's usually smaller, and in an alloy it also counts how the atoms share the space.", "Our own script averages the atoms' charges, and gives any maximum of the density on a bond between two like atoms of a non-metal or metalloid to those atoms."], "caution": "The crystal's structure or ground state is in some doubt; see the notes after the results.", "structure": {"cell": {"a": 13.961, "b": 4.061, "c": 6.965, "beta": 99.6}, "sites": [["In", "4a", 0, 0.2437, 0], ["H", "4a", 0.1857, 0.4381, 0.2338], ["Se", "4a", 0.1831, 0.2075, 0.068], ["Se", "4a", 0.4111, 0.246, 0.8046]], "relaxed_in": "r²SCAN+rVV10", "starting_structure": "a calculated one from the Alexandria database"}, "values": {"mean_charges_e": {"In": 1.1, "H": -0.04, "Se": -0.53}, "charges_of_unlike_sites_e": {"Se1": -0.31, "Se2": -0.75}, "mean_basin_volumes_Å3": {"In": 20.9, "H": 7.1, "Se": 34.7}}, "ground_state": {"method": "r²SCAN+rVV10", "program": "our DFT code", "energy_above_hull_meV_per_atom": 6, "magnetic_order": "none"}, "notes_on_the_results": {"notes": ["The remaining notes are on the crystal's structure and ground state.", "At its size, the gap in r²SCAN+rVV10 is typically 20 to 40% too narrow, by our tests, and can be under half the real one."]}, "run_times": {"this_property": ["Our DFT code, r²SCAN+rVV10 single point with Bader charges (8 atoms, 192 k-points): 52 s on 4 vCPUs (Intel Xeon)."]}}